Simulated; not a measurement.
{"formula": "MnPd3O8", "space_group": "R-3m", "property": "magnetic ordering temperature, exchange couplings and magnons", "method": {"name": "r²SCAN fit to collinear orders' energies, with a classical Monte Carlo", "program": "The DFT code and UppASD 6.0.2", "known_error": "On insulators in our tests, it came within a quarter of the measured ordering temperature for 8 of 17, and was mostly too high."}, "notes": ["The couplings are from the energies of collinear orders, with the relaxed crystal held. 6 runs were made, in cells of up to 24 atoms. The k-meshes have 32 to 36 points.", "They are fitted to E = −Σ J e·e over pairs of unit vectors, so a positive J favours parallel spins. There are 3 couplings, out to 8.4 Å, which take in those of longer bonds. They have as many terms as there are energies, so nothing tests the fit.", "The magnons are from linear spin-wave theory without anisotropy.", "The Curie–Weiss temperature is much rougher than an ordering temperature, and can have the wrong sign where couplings compete.", "A coupling's neighbours are the number of such pairs that an atom of its first site has, on average.", "With the same couplings, quantum spins S would have mean-field and Curie–Weiss temperatures (S + 1)/S times as large as these classical ones.", "For Cr, Mn, Fe and Ni, r²SCAN's couplings are about 1.2 to 2.2 times too strong (judging by Alaei et al., arXiv:2504.15764). Classical spins order too low, which partly hides that in the temperature.", "The remaining notes are on the crystal's structure and ground state.", "r²SCAN can choose the wrong magnetic order, or give one to a crystal that really has none."], "caution": "The crystal's structure or ground state is in some doubt; see the notes after the results.", "structure": {"cell": {"a": 6.061, "c": 14.107}, "sites": [["Mn", "3a", 0, 0, 0], ["Pd", "9d", 0.5, 0, 0.5], ["O", "6c", 0, 0, 0.2365], ["O", "18h", 0.1422, 0.8578, 0.0836]], "relaxed_in": "r²SCAN", "starting_structure": "a calculated one, made by putting other elements into a structure from the Materials Project or the Crystallography Open Database and relaxing it with the learned potential PET-OMat"}, "values": {"neel_temperature_K": 48, "mean_field_temperature_K": 65, "curie_weiss_temperature_K": -65, "model_keeps_the_order": true, "magnon_bandwidth_meV": 11, "fastest_magnon_speed_km_per_s": 8.0, "slowest_magnon_speed_km_per_s": 4.3, "mean_spins_with_what_they_induce_μB": {"Mn": 3.0}, "chief_couplings": [{"pair": "Mn–Mn", "distance_Å": 5.86, "neighbours": 6, "spins": "opposed", "J_meV": -2.77}, {"pair": "Mn–Mn", "distance_Å": 6.06, "neighbours": 6, "spins": "parallel", "J_meV": 0.02}, {"pair": "Mn–Mn", "distance_Å": 8.43, "neighbours": 6, "spins": "opposed", "J_meV": -0.03}]}, "ground_state": {"method": "r²SCAN", "program": "dft", "energy_above_hull_meV_per_atom": 45, "magnetic_order": "antiferromagnetic"}, "notes_on_the_results": {"notes": ["All of one atom's couplings add up to: Mn +16.9 meV. In such a sum each counts as positive where it favours this order. In the model, parallel spins lie 17 meV per spin above this order, with the structure held.", "In the model this order is stable against every small turn, so no spiral, canting or other order lies lower.", "The remaining notes are on the crystal's structure and ground state.", "Without a U, the gap in r²SCAN of a compound with moments on an open d shell can be several times too narrow."]}, "run_times": {"this_property": ["r²SCAN single point, 6 runs (24 atoms, spin-polarised): from 19 s (32 k-points) to 35 s (36 k-points) on 4 vCPUs (AMD EPYC), summing to 2.8 min.", "UppASD, classical Heisenberg Monte Carlo temperature scan with the model's ground state and spin waves (2 spins and 18 couplings per cell, supercells of some thousands of spins): 21 s on 16 vCPUs (AMD EPYC).", "Together these used 17 vCPU-minutes."]}}